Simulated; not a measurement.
{"series": "Monolayers with B on the site of an atom", "what_changes": "the host", "about": "These values are gathered from the members' own records, and the series may have further members that aren't given here. A pair of members is compared in the methods that have both. The methods disagree on it if two put it in opposite orders, each by more than any stated margin, and it's otherwise too close to tell if one is within that margin. Signs are counted likewise. A percentage is null where the mean size is within the margin. Agreement between methods doesn't show that they're right.", "quantities": [{"quantity": "the neutral defect's formation energy, with every element from its own phase, in eV", "methods_and_checks": ["Plane-wave DFT, of single defects or pairs in free-standing monolayers, in cells of 72 to 252 sites at Γ, with no spin–orbit coupling. Each charge's lowest shape and spin was searched for, and charged cells are corrected to a lone defect. HSE06, r²SCAN+rVV10 and rev-vdW-DF2 are relaxed on their own lattices. The screened hybrid, whose exact exchange follows the sheet's screening, is a single point on HSE06's structure. X_Y is X on a site of Y, v a vacancy, ad an adatom and i an interstitial. The levels missed their lab check, by about 15% of the gap against 12 that were measured on substrates, and ordered those no better than chance. HSE06's type of doping was right in 24 of 26 cases. No formation energy was checked against a measurement."], "members": [{"member": "B_P in phosphorene", "HSE06": 0.77, "r²SCAN+rVV10": 0.7, "rev-vdW-DF2": 0.7}, {"member": "B_As in arsenene", "HSE06": 1.41, "r²SCAN+rVV10": 1.32, "rev-vdW-DF2": 1.37}, {"member": "B_Sb in antimonene", "HSE06": 2.15, "r²SCAN+rVV10": 2.04, "rev-vdW-DF2": 2.03}], "agreement": {"margin": 0.1, "all methods": {"on_each_member's_sign": {"agree": 3, "disagree": 0}, "on_each_pair's_order": {"agree": 3, "disagree": 0}}, "r²SCAN+rVV10 against HSE06": {"on_each_member's_sign": {"agree": 3, "disagree": 0}, "on_each_pair's_order": {"agree": 3, "disagree": 0}, "mean_difference": -0.09, "mean_absolute_difference_as_percent_of_the_mean_size": 6.2, "mean_absolute_difference_in_changes_between_members_as_percent_of_their_mean_size": 2.9}, "rev-vdW-DF2 against HSE06": {"on_each_member's_sign": {"agree": 3, "disagree": 0}, "on_each_pair's_order": {"agree": 3, "disagree": 0}, "mean_difference": -0.0767, "mean_absolute_difference_as_percent_of_the_mean_size": 5.3, "mean_absolute_difference_in_changes_between_members_as_percent_of_their_mean_size": 5.8}}}, {"quantity": "the (0/-1) level, in eV above the middle of each method's own gap", "methods_and_checks": ["Plane-wave DFT, of single defects or pairs in free-standing monolayers, in cells of 72 to 252 sites at Γ, with no spin–orbit coupling. Each charge's lowest shape and spin was searched for, and charged cells are corrected to a lone defect. HSE06, r²SCAN+rVV10 and rev-vdW-DF2 are relaxed on their own lattices. The screened hybrid, whose exact exchange follows the sheet's screening, is a single point on HSE06's structure. X_Y is X on a site of Y, v a vacancy, ad an adatom and i an interstitial. The levels missed their lab check, by about 15% of the gap against 12 that were measured on substrates, and ordered those no better than chance. HSE06's type of doping was right in 24 of 26 cases. No formation energy was checked against a measurement."], "members": [{"member": "B_P in phosphorene", "note": "HSE06's gap is 1.60 eV.", "HSE06": 0.72, "screened hybrid": 0.65, "r²SCAN+rVV10": 0.64, "rev-vdW-DF2": 0.72}, {"member": "B_As in arsenene", "note": "HSE06's gap is 2.27 eV.", "HSE06": 1.15, "screened hybrid": 1.11, "r²SCAN+rVV10": 1.02, "rev-vdW-DF2": 0.93}, {"member": "B_Sb in antimonene", "note": "HSE06's gap is 1.80 eV.", "HSE06": 0.84, "screened hybrid": 0.78, "r²SCAN+rVV10": 0.71, "rev-vdW-DF2": 0.69}], "agreement": {"margin": 0.1, "all methods": {"on_each_member's_sign": {"agree": 3, "disagree": 0}, "on_each_pair's_order": {"agree": 2, "disagree": 0, "too_close_to_tell": 1}}, "screened hybrid against HSE06": {"on_each_member's_sign": {"agree": 3, "disagree": 0}, "on_each_pair's_order": {"agree": 3, "disagree": 0}, "mean_difference": -0.0567, "mean_absolute_difference_as_percent_of_the_mean_size": 6.3, "mean_absolute_difference_in_changes_between_members_as_percent_of_their_mean_size": 7.0}, "r²SCAN+rVV10 against HSE06": {"on_each_member's_sign": {"agree": 3, "disagree": 0}, "on_each_pair's_order": {"agree": 2, "disagree": 0, "too_close_to_tell": 1}, "mean_difference": -0.113, "mean_absolute_difference_as_percent_of_the_mean_size": 12.5, "mean_absolute_difference_in_changes_between_members_as_percent_of_their_mean_size": 11.6}, "rev-vdW-DF2 against HSE06": {"on_each_member's_sign": {"agree": 3, "disagree": 0}, "on_each_pair's_order": {"agree": 2, "disagree": 0, "too_close_to_tell": 1}, "mean_difference": -0.123, "mean_absolute_difference_as_percent_of_the_mean_size": 13.7, "mean_absolute_difference_in_changes_between_members_as_percent_of_their_mean_size": 51.2}}}]}